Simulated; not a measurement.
{"formula": "PdP3O9", "space_group": "P-1", "property": "electronic permittivity and Born charges", "method": {"name": "HSE06 perturbation theory, with the ions held, on the structure from r²SCAN, in its magnetic order", "program": "dft", "known_error": "In our tests of HSE06 on 15 magnetic insulators, beside four in which it gave no value or didn't finish, the electronic permittivity was typically 6% from the measured one, and no crystal's mean error was much over 10%, except in two compounds of Eu, whose values were 20 and 51% too high, but no tested crystal had a moment on a 4d or 5d metal."}, "notes": ["The indices and the reflectance, at normal incidence, hold well below the gap and above the vibrations, and the polarisability is by Clausius and Mossotti's relation. A single permittivity is a mean over directions, and the single index and the reflectance follow from the mean electronic permittivity. The principal indices are listed lowest first, and the birefringence is their spread.", "Tensors have x along a and y in the plane of a and b, and a Born tensor is that of the atom at its site's listed position, with a row for each direction of the field. An element's sites are numbered in the structure's order.", "The structure's stability wasn't tested in HSE06.", "The remaining notes are on the crystal's structure and ground state.", "r²SCAN can choose the wrong magnetic order, or give one to a crystal that really has none."], "caution": "Some of these results are doubtful; see the notes after them.", "structure": {"cell": {"a": 5.101, "b": 6.981, "c": 10.373, "alpha": 100.08, "beta": 92.05, "gamma": 91.64}, "sites": [["Pd", "1a", 0, 0, 0], ["Pd", "1g", 0, 0.5, 0.5], ["P", "2i", 0.2518, 0.3091, 0.2321], ["P", "2i", 0.4563, 0.0499, 0.8212], ["P", "2i", 0.4811, 0.33, 0.637], ["O", "2i", 0.1022, 0.2686, 0.1024], ["O", "2i", 0.1035, 0.2916, 0.3525], ["O", "2i", 0.1659, 0.0711, 0.842], ["O", "2i", 0.1902, 0.3652, 0.6297], ["O", "2i", 0.3566, 0.865, 0.0696], ["O", "2i", 0.365, 0.6779, 0.4821], ["O", "2i", 0.3872, 0.5176, 0.2419], ["O", "2i", 0.4895, 0.8672, 0.3092], ["O", "2i", 0.4984, 0.1746, 0.2295]], "relaxed_in": "r²SCAN", "starting_structure": "a guess, made by putting other elements into another crystal's structure, and relaxing or resizing it with learned potentials"}, "values": {"electronic_permittivity": 2.91, "refractive_index": 1.71, "principal_refractive_indices": [1.61, 1.732, 1.771], "birefringence": 0.161, "reflectance_below_the_gap": 0.068, "electronic_polarisability_Å3_per_formula_unit": 16.9, "electronic_permittivity_tensor": [[3.12, 0, -0.05], [0, 2.59, 0.02], [-0.05, 0.02, 3.02]], "born_charges_e": [{"site": "Pd1", "mean": 2.98, "tensor": [[3.41, 0.45, -0.31], [0.3, 2.11, 0.22], [0.23, 0.51, 3.41]]}, {"site": "Pd2", "mean": 3.03, "tensor": [[3.74, -0.52, -0.07], [-0.39, 2.05, 0.16], [-0.43, -0.03, 3.3]]}, {"site": "P1", "mean": 4.01, "tensor": [[3.83, 0.34, -0.06], [-0.27, 3.17, 1.77], [-0.28, 0.43, 5.03]]}, {"site": "P2", "mean": 4.15, "tensor": [[4.64, -0.47, 0.69], [0.44, 3.7, -1.22], [-1.04, 0.33, 4.12]]}, {"site": "P3", "mean": 4.21, "tensor": [[4.62, 0.4, -0.62], [-0.35, 4.3, -0.36], [0.94, -1.14, 3.7]]}, {"site": "O1", "mean": -1.57, "tensor": [[-1.11, -0.25, -0.65], [-0.38, -1.11, -1.21], [-0.74, -0.68, -2.5]]}, {"site": "O2", "mean": -1.63, "tensor": [[-1.33, 0, 0.92], [0.39, -0.8, -1.01], [1.08, -0.27, -2.75]]}, {"site": "O3", "mean": -1.66, "tensor": [[-2.74, -0.21, 0.62], [-0.48, -0.79, 0.45], [1.23, 0.16, -1.45]]}, {"site": "O4", "mean": -1.68, "tensor": [[-2.78, 0.6, -0.37], [0.79, -1.08, 0.4], [-1.1, 0.56, -1.16]]}, {"site": "O5", "mean": -1.56, "tensor": [[-2.14, 0.09, -1.02], [0.16, -0.91, 0.34], [-0.55, -0.03, -1.63]]}, {"site": "O6", "mean": -1.56, "tensor": [[-2.1, -0.51, 0.89], [-0.34, -1.09, 0.3], [0.43, 0.35, -1.5]]}, {"site": "O7", "mean": -1.8, "tensor": [[-1.45, -0.96, -0.41], [-0.76, -2.29, -0.88], [-0.46, -0.74, -1.67]]}, {"site": "O8", "mean": -2.14, "tensor": [[-1.22, -0.01, 0.06], [-0.07, -2.94, 1.74], [0.15, 1.6, -2.26]]}, {"site": "O9", "mean": -1.78, "tensor": [[-1.79, 1.02, 0.14], [0.92, -2.25, -0.51], [0.44, -0.81, -1.3]]}]}, "ground_state": {"method": "r²SCAN", "program": "dft", "energy_above_hull_meV_per_atom": 0, "magnetic_order": "ferromagnetic", "kind_of_order_is_decided_in_this_method": false}, "notes_on_the_results": {"notes": ["Where the gap without exact exchange is narrow or closed, as it is here, HSE06's electronic permittivity can be far off.", "The remaining notes are on the crystal's structure and ground state.", "The magnetic order is undecided, since the lowest states are too close to rank with confidence.", "Without a U, the gap in r²SCAN of a compound with moments on an open d shell can be several times too narrow."]}, "run_times": {"this_property": ["HSE06 single point (26 atoms, 30 k-points, spin-polarised): 1.7 min on 16 vCPUs (Intel Xeon).", "HSE06 DFPT permittivity and Born charges with their ground state (26 atoms, 30 k-points, further k-points of its own for the field's response, spin-polarised): 12 min on 32 vCPUs (Intel Xeon).", "Together these used 7.0 vCPU-hours."]}}